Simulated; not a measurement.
{"formula": "W5RhIr6", "space_group": "Immm", "property": "plasma frequency and Fermi velocity", "method": {"name": "r²SCAN", "program": "The DFT code and BoltzTraP2 26.3.1", "known_error": "In our tests on 28 metals, its plasma frequencies missed the measured ones by 13% in the median and were mostly too high, most of all in the magnets Fe and FeSn, at 1.7 and 2.6 times the measured."}, "notes": ["BoltzTraP2 interpolated the bands from 3789 irreducible k-points. The sums over the Fermi surface are at 300 K, without spin–orbit coupling. The plasma frequency is Drude's, unscreened. All electrons are taken to have one mean free path λ, which isn't calculated. Correlations that make electrons heavier are left out."], "structure": {"cell": {"a": 3.897, "b": 7.773, "c": 11.67}, "sites": [["W", "2a", 0, 0, 0], ["W", "4i", 0, 0, 0.3326], ["W", "4j", 0.5, 0, 0.1661], ["Rh", "2d", 0.5, 0, 0.5], ["Ir", "4h", 0, 0.2527, 0.5], ["Ir", "8l", 0, 0.2508, 0.1667]], "relaxed_in": "r²SCAN", "starting_structure": "a calculated one from the Alexandria database"}, "values": {"plasma_frequency_eV": 4.19, "rms_fermi_velocity_1e5_m_per_s": 4.54, "resistivity_times_mean_free_path_1e-16_ohm_m2": 13.8, "lowest_plasma_frequency_eV": 3.61, "highest_plasma_frequency_eV": 5.1, "resistivity_times_mean_free_path_along_best_axis_1e-16_ohm_m2": 9.45, "resistivity_times_mean_free_path_along_worst_axis_1e-16_ohm_m2": 18.2}, "ground_state": {"method": "r²SCAN", "program": "dft", "energy_above_hull_meV_per_atom": 49, "magnetic_order": "none"}, "notes_on_the_results": {"notes": ["The plasma frequency is 5.10 eV along a, 3.68 along b and 3.61 along c, with a root mean square of 4.19. On their own k-mesh, these sums have 0.48 states per eV and atom at the Fermi level.", "The resistivity times λ is 9.45 × 10⁻¹⁶ Ω m² along a, 17.6 along c and 18.2 along b, with a harmonic mean of 13.8."]}, "run_times": {"this_property": ["r²SCAN single point with band energies, 13 runs (12 atoms, 288 k-points): from 5 s (bands at 76 k-points) to 70 s (bands at 948 k-points) on 16 vCPUs, summing to 9.2 min.", "BoltzTraP2, band interpolation and Boltzmann transport, 4 runs (12 atoms): from 5 s (10 bands, 76 irreducible k-points) to 14 s (11 bands, 1,319 irreducible k-points) on 4 vCPUs (AMD EPYC), summing to 30 s.", "BoltzTraP2, band interpolation and Boltzmann transport (12 atoms, 11 bands, 3,789 irreducible k-points): 53 s on 32 vCPUs (AMD EPYC).", "Together these used 3.0 vCPU-hours."]}}